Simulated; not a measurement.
{"formula": "MgSn3Te4", "space_group": "P4/mmm", "property": "surface energy and work function", "of": {"face": "(1 1 0)", "termination": "MgSn3Te4, with MgSn3Te4 at 3.13 Å beneath it as cut"}, "method": {"name": "r²SCAN+rVV10 on a slab", "program": "dft", "known_error": "In our r²SCAN tests, work functions were 0.2 eV too low on average and up to 0.7 (37 faces of 16 crystals), and five elements' mean surface energies within 21% of measurement; compounds' are untested."}, "notes": ["The surface stress is rough: in our test on one face of a metal, it went from 0.8 to 1.9 N/m with the mesh and the thickness.", "The cut breaks 7.7 Sn–Te (3.13 to 3.14 Å) and 2.6 Mg–Te (3.13 Å) bonds per nm², for the two new faces together.", "The slab is bare and stoichiometric. A learned potential (PET-OMat) chose its cut and starting positions, from which r²SCAN+rVV10 relaxed it. A reconstruction may have been missed, and no other thickness was tried.", "The values leave out spin–orbit coupling."], "caution": "Some of these results are doubtful; see the notes after them.", "structure": {"cell": {"a": 4.432, "c": 12.427}, "sites": [["Mg", "1a", 0, 0, 0], ["Sn", "1b", 0, 0, 0.5], ["Sn", "2h", 0.5, 0.5, 0.2464], ["Te", "1c", 0.5, 0.5, 0], ["Te", "1d", 0.5, 0.5, 0.5], ["Te", "2g", 0, 0, 0.2389]], "relaxed_in": "r²SCAN+rVV10", "starting_structure": "a calculated one from the Alexandria database", "slab": {"atoms": 32, "thickness_A": 12.5, "surface_cell": {"a": 6.27, "b": 12.43, "gamma": 90.0}}}, "values": {"surface_energy_J_per_m2": 0.31, "work_function_eV": null, "tensile_surface_stress_averaged_over_directions_N_per_m": -0.2, "outer_atoms_move_out_from_slab_middle_A": {"Mg": -0.47, "Sn": -0.14, "Te": {"least": -0.2, "greatest": 0.05}}}, "ground_state": {"method": "r²SCAN+rVV10", "program": "dft", "energy_above_hull_meV_per_atom": 32, "magnetic_order": "none"}, "notes_on_the_results": {"notes": ["The crystal has next to no gap, but the slab has one of 0.58 eV, and its Fermi level is taken at the middle of that. So its levels are unreliable, and aren't given as values.", "The atoms of so soft a crystal can stay where the learned potential left them, with forces under the limit, so the outer atoms' moves are unsure."]}, "run_times": {"this_property": ["The learned potential PET-OMat, first guess at the structure, which DFT may not use (8 atoms): 11 s on 4 vCPUs (AMD EPYC).", "The learned potential PET-OMat, screening and relaxations of candidate slabs, 3 runs (at most 112 atoms): from 36 s (1 face) to 3.2 min (14 faces) on 16 vCPUs, summing to 4.4 min.", "r²SCAN+rVV10 relaxation in a fixed cell, 5 runs (cell with vacuum): from 10 s (8 atoms, 81 k-points, 4 steps) to 59 s (24 atoms, 27 k-points, 6 steps) on 16 vCPUs, summing to 2.9 min.", "r²SCAN+rVV10 single point, 8 runs: from 11 s (8 atoms, 1,014 k-points) to 64 s (24 atoms, 65 k-points, cell with vacuum) on 16 vCPUs, summing to 4.3 min.", "r²SCAN+rVV10 single point (8 atoms, 169 k-points, cell with vacuum): 32 s on 4 vCPUs (Intel Xeon).", "r²SCAN+rVV10 single point with band energies, 5 runs (cell with vacuum): from 17 s (8 atoms, 169 k-points, bands at 23 k-points) to 64 s (24 atoms, 65 k-points, bands at 21 k-points) on 16 vCPUs (AMD EPYC), summing to 4.0 min.", "Together these used 4.2 vCPU-hours.", "These runs were for 5 cuts of its faces together."]}}